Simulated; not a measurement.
{"formula": "MnF2", "space_group": "P4_2/mnm", "property": "the phonon spectrum, its stability, and the vibrational entropy and zero-point energy", "method": {"name": "harmonic phonons, starting from the crystal as relaxed in r²SCAN+U (U = 1.7 eV on Mn)", "program": "dft", "settings": {"functional": "PBEsol"}, "run_in": "PBEsol", "as_run": ["The crystal was first relaxed again in that method, from 13.21 to 12.85 Å³ per atom. Its largest moment there is 4.10 μB, where r²SCAN+U gave 4.26.", "The LO–TO splitting is from Born charges and ε∞ found by perturbation theory with PBEsol."], "by_quantity": ["standard entropy: PBEsol, harmonic, at 298 K, on the crystal relaxed again in that", "heat capacity: PBEsol, harmonic, at constant volume, at 298 K, on the crystal relaxed again in that", "highest phonon at Γ without LO–TO splitting: PBEsol, harmonic, on the crystal relaxed again in that"], "in_general": "Force constants come from frozen waves, after relaxing the crystal again if the functional is another, and the LO–TO splitting from Born charges. Anharmonicity is left out, so a structure that heat keeps stable can have imaginary modes. Soft modes depend strongly on the cell, and therefore on the functional. Nine in ten simple crystals' entropies lie within 6% of measured ones (76 tests; CRC Handbook; Robie and Hemingway, 1995). The DFT code gives the forces and Born charges. Our own scripts find the force constants and frequencies at the calculated wavevectors. phonopy interpolates between them, and the scripts sum over its modes."}, "notes": ["Dispersion: every mode's frequency in cm⁻¹ along three lines from Γ, in the reciprocal axes of the conventional cell, up to the wave that doubles the primitive cell. A point with * is interpolated. At ζ = 0 the modes have the field of a long wave along that line."], "structure": {"cell": {"a": 4.887, "c": 3.319}, "sites": [["Mn", "2a", 0, 0, 0], ["F", "4f", 0.3051, 0.3051, 0]], "relaxed_in": "r²SCAN+U (U = 1.7 eV on Mn)", "starting_structure": "a measured one from the Crystallography Open Database"}, "values": {"has_no_imaginary_phonon_by_PBEsol": true, "lowest_optical_phonon_at_Γ_(negative_if_imaginary)_by_PBEsol_in_cm⁻¹": 58, "highest_phonon_at_Γ_without_the_LO_shift_by_PBEsol_in_cm⁻¹": 452, "lowest_phonon_among_the_waves_that_double_the_cell_(negative_if_imaginary)_by_PBEsol_in_cm⁻¹": 55, "most_imaginary_phonon_(negative_or_0_if_there_is_none)_by_PBEsol_in_cm⁻¹": 0, "top_of_the_phonon_spectrum_by_PBEsol_in_cm⁻¹": 469, "mean_phonon_frequency_by_PBEsol_in_cm⁻¹": 228, "ratio_of_the_lowest_phonon_gap's_upper_edge_to_its_lower_(1_if_there_is_no_gap)_by_PBEsol": 1, "zero-point_energy_by_PBEsol_in_meV_per_atom": 42.3, "vibrational_entropy_at_298_K_by_PBEsol_in_J/(K·mol_of_atoms)": 27.4, "harmonic_heat_capacity_at_298_K_by_PBEsol_in_J/(K·mol_of_atoms)": 22.2}, "notes_on_the_results": {"notes": ["Harmonic phonons with PBEsol, by frozen waves at 7 distinct wavevectors, interpolated by phonopy from a superlattice that is at least 11 Å across. The crystal was first relaxed again in that method, from 13.21 to 12.85 Å³ per atom. Its largest moment there is 4.10 μB, where r²SCAN+U gave 4.26. The LO–TO splitting is from Born charges and ε∞ found by perturbation theory with PBEsol.", "Structure in PBEsol: {\"group\": \"P4_2/mnm\", \"cell\": {\"a\": 4.854, \"c\": 3.273}, \"sites\": [[\"Mn\", \"2a\", 0, 0, 0], [\"F\", \"4f\", 0.3031, 0.3031, 0]]} Neighbours: Mn has 6 F (2 at 2.08 and 4 at 2.12 Å) [MnF₆ octahedron, angles 79 to 101°]. F has 3 Mn (1 at 2.08 and 2 at 2.12 Å). The shortest Mn–Mn distance is 3.27 Å.", "Stability: no mode is imaginary at the wavevectors that were calculated, and the interpolation finds none between them, though it can miss a weak instability to a uniform strain.", "At Γ the optical modes are at 58, 110, 148 (×2), 212, 213 (×2), 248 (×2), 256, 301, 303, 347 (×2) and 452 cm⁻¹. That is without the field of a longitudinal wave, with which the highest is 469 cm⁻¹. No mode elsewhere is higher.", "On the zone's boundary, where a wave doubles the cell, the lowest mode at each point is 55 cm⁻¹ at M, 56 cm⁻¹ at A, 78 cm⁻¹ at X, 83 cm⁻¹ at R and 98 cm⁻¹ at Z. The softest has 77% of its kinetic energy on Mn and 23% on F, and moves the atoms mostly perpendicular to c. Mn moves furthest.", "The spectrum has no gap wider than 6 cm⁻¹.", "The mean frequency is 228 cm⁻¹. By element it is 191 for Mn and 246 for F. At 298 K the root-mean-square displacement along one axis, averaged over all directions, is 0.099 Å for Mn and 0.126 Å for F.", "The zero-point energy is 42.3 meV per atom, and the vibrational free energy, with it, is 2 meV per atom at 298 K, −112 at 600 K and −322 at 1000 K. At 298 K the entropy is 27.4 and the heat capacity at constant volume 22.2 J/(K·mol of atoms), which is 89% of 3R. These leave out anharmonicity, thermal expansion and the spins' part.", "Along (ζ, 0, 0), ζ = 0: 0 (×3), 58, 110, 148, 190, 212, 213 (×2), 248, 250, 256, 301, 303, 347, 452, 469; ζ = 1/8*: 22, 34, 45, 64, 108, 148, 191, 206, 210, 215, 245, 249, 261, 298, 306, 344, 453, 468; ζ = 1/4*: 43, 66, 76, 87, 102, 150, 191, 192, 206, 216, 234, 246, 269, 292, 313, 338, 456, 466; ζ = 3/8*: 62, 88, 89, 92, 122, 157, 174, 186, 207, 216, 226, 239, 276, 286, 320, 331, 459, 463; ζ = 1/2: 78 (×2), 95 (×2), 151 (×2), 171 (×2), 212 (×2), 230 (×2), 281 (×2), 325 (×2), 462 (×2).", "Along (ζ, ζ, 0), ζ = 0: as above; ζ = 1/8*: 21, 30, 69, 75, 106, 146, 190, 202, 209, 214, 234, 258, 265, 296, 309, 347, 449, 468; ζ = 1/4*: 39, 57, 92, 94, 126, 142, 165, 184, 209, 215, 230, 273, 274, 287, 321, 347, 438, 459; ζ = 3/8*: 51, 75, 85, 99, 117, 137, 148, 165, 213, 215, 267, 277, 280, 285, 336, 347, 426, 438; ζ = 1/2: 55 (×2), 82 (×2), 134 (×2), 150 (×2), 215 (×2), 278 (×2), 289 (×2), 347 (×2), 420 (×2).", "Along (0, 0, ζ), ζ = 0: 0 (×3), 58, 110, 148 (×2), 212, 213 (×2), 248 (×2), 301, 303, 347 (×2), 447, 452; ζ = 1/8*: 32 (×2), 68, 80, 137, 142 (×2), 208, 220 (×2), 243 (×2), 305, 305, 345 (×2), 444, 448; ζ = 1/4*: 61 (×2), 91, 134 (×2), 152, 191, 195, 213 (×2), 248 (×2), 311, 312, 339 (×2), 433, 438; ζ = 3/8*: 87 (×2), 119, 133 (×2), 174, 183 (×2), 212, 241, 268 (×2), 307, 316, 332 (×2), 420, 425; ζ = 1/2: 98 (×2), 144 (×2), 148 (×2), 157 (×2), 251 (×2), 277 (×2), 308 (×2), 328 (×2), 416 (×2)."]}, "run_times": {"this_calculation": ["PBEsol single point, 7 runs (6 atoms, spin-polarised): from 4 s (175 k-points) to 34 s (432 k-points) on 4 vCPUs (Intel Xeon), summing to 2.5 min.", "PBEsol single point, 18 runs (spin-polarised): from 23 s to 98 s (both of those: 12 atoms, 216 k-points) on 16 vCPUs (Intel Xeon), summing to 15 min.", "PBEsol relaxation (6 atoms, 175 k-points, spin-polarised, 6 steps): 17 s on 4 vCPUs (Intel Xeon).", "PBEsol single point with band energies, 2 runs (6 atoms, 504 k-points, spin-polarised): 12 s (bands at 40 k-points) and 13 s (bands at 141 k-points) on 4 vCPUs (Intel Xeon).", "PBEsol DFPT permittivity and Born charges with their ground state (6 atoms, 180 k-points, 360-point k-mesh for the field's response in a reduced basis, spin-polarised): 1.9 min on 4 vCPUs (Intel Xeon).", "phonopy, phonon spectrum and thermal properties from given force constants (6 atoms): 2 s on 4 vCPUs (AMD EPYC).", "phonopy, phonon dispersion from given force constants (6 atoms): 1 s on 4 vCPUs (AMD EPYC).", "Together these used 4.5 vCPU-hours."]}}